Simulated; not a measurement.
{"step": "Mo(CH2CHCH2)Cp(CO)2* → MoCp(CO)2* + CH2CHCH2*", "covered_by": "CH2CHCH2*, 3 in the cell, or 1.8 a nm²", "abbreviations": {"Cp": "cyclopentadienyl, C5H5"}, "face": "Mo(321)", "about": "Part of a network of reactions for the thermal atomic layer deposition of Mo on itself. The slab was cut from the crystal at rev-vdW-DF2's lattice (a = 3.149 Å), and is 8.2 Å thick, with its lowest 45% of atoms held. It has narrow (110) terraces, between close-packed steps. In rev-vdW-DF2's tests of this slab with Cl, CO and an adatom, a finer k-mesh than the energies' moved an energy of adsorption by up to 0.02 eV (0.9%), a wider cell (where the site was the same) by 0.010 eV (0.5%), and more held layers by 0.007 eV (0.4%), where the percentages are of those energies' mean size.", "method": "Plane-wave PAW DFT in our DFT code. rev-vdW-DF2 made the structures and vibrations, from starts that learned potentials proposed, and r²SCAN+rVV10, optB88-vdW and RPBE are single points on those structures. optB88-vdW is close kin to rev-vdW-DF2, so their agreement shows little. RPBE has no dispersion, so it binds large fragments too weakly, to the slab and to each other. A star marks what is adsorbed. Energies are electronic, with no zero-point energy unless they say so. PET-MAD ran with D3 dispersion. The slab is Mo99, with its lowest 45 atoms held, in a cell of 1.67 nm² by 25 Å, with a dipole correction. Its k-mesh is 2×2 shifted for structures and 2×2 shifted for energies, which are extrapolated from a Gaussian smearing of 0.2 eV. Each energy had a search for lower electronic states. rev-vdW-DF2's also tested for a magnet, and the other methods have spin only where it found one. In a bond or a structure the slab's atoms are marked (s) and the layer's (l), and z is from the slab's highest atom under the layer alone. Atoms count as bonded within 1.22 times the sum of their covalent radii plus 0.1 Å, and hollows of different stacking aren't told apart. Wavenumbers are with the slab held still, so by the reduced mass the stretch of a bond to one of its atoms is too low, by up to about half where that atom is much the lighter. The layer is held still too, so the stretch of a heavy atom's bond to one of its light atoms can be several times too low. The layer's copies are spectators, and whatever the equation names is added to them. Every structure has that same count, which stay whole on the slab but are arranged anew, and its energy is taken against the layer alone, as its own search arranged it, which needn't be the lowest way. What is added can squeeze the spectators into the rest of a small cell, which can cost more than on a wide face at this coverage. Only a metal atom that is added, bare or in a complex, may bond to spectators, and not if one of its ligands is their like. Any other bond to one counts as another species, and so as another step. Whether such a layer would form, or last at a process's temperature, isn't tested here. Each reactant and product is at its lowest found, in a cell of its own with the whole layer. But Mo(CH2CHCH2)Cp(CO)2* was sought by landing the free molecule, so a lower form may lie behind a barrier. A path may pass through such a form, and the values still count from the given one.", "the_layer_alone_in_rev-vdW-DF2": {"copies_by_their_bonds": {"C to 1 Mo; C to 2 Mo (×2)": 3}}, "search": "The learned potential PET-MAD began 32 scans, tried tops in 80 further arrangements of the spectators, and refined the lowest. A further search put DFT's top on the clean face among the spectators. Another search began from a low pose of Mo(CH2CHCH2)Cp(CO)2* that DFT had relaxed. DFT tried only the lowest few paths, and a lower one may exist. Moves between sites, of the spectators too, are taken to be faster than the step.", "known_errors": ["Against 15 barriers of small molecules on Ru, Rh, Ir and NiAl, derived from measurements (three are those of functionals that match molecular beams, one of them RPBE), the mean absolute error was 0.41 eV (46% of the mean size) in rev-vdW-DF2, 0.50 (55%) in r²SCAN+rVV10, 0.35 (39%) in optB88-vdW and 0.16 (18%) in RPBE. On average rev-vdW-DF2 put the 7 from the gas 0.56 eV (77%) too low, the 5 splittings on the surface 0.29 eV (31%) too low and the 3 recombinations 0.28 eV (22%) too high. In rev-vdW-DF2, 29 differences between them of over 0.2 eV (0.87 on average) were 58% off, and 86% had the right sign. So rev-vdW-DF2 missed our pass mark (0.2 eV and 25%, with differences under 50% off and 85% right in sign). RPBE met it. Trends between faces are barely tested. No measured case had a halogen, a precursor or a large ligand, or was on Mo or a silicide.", "In all 26 whole reactions that were checked against tabulated enthalpies (of metal halides, carbonyls and RuO₄), all four methods put the way from the gaseous precursor to the film too far uphill, by a mean 1.6 to 1.9 eV a molecule (47% to 57% of the mean size). Their spread doesn't show this error, and how it's shared among the steps is unknown.", "That check is of clean faces. Among spectators only two values were checked, water's binding among O on Ru and CO's barrier to burning among O on Rh (with 0.44 of a layer, against the measured 0.5), and the mean absolute error was 0.18 eV (20% of the mean size) in rev-vdW-DF2, 0.33 (37%) in r²SCAN+rVV10, 0.18 (21%) in optB88-vdW and 0.27 (30%) in RPBE. These are too few for a pass.", "A lower arrangement may exist. A fragment that is no step's reactant has seldom had such a start.", "Of 161 random states and tops on covered faces, a search twice as long from another seed found one lower by over 0.1 eV for 29 (18%), by 1.12 eV at most, and only a higher one for 25. It found one for 1 of the 2 that had none.", "In 14 random cases with no spin in the narrower cells, VASP's r²SCAN+rVV10 gave the saddles' heights over their two ends within 0.008 eV of this program's on average (1.0% of their mean size), and 0.04 eV at worst."], "outcome": "The top is a saddle that was converged on DFT's forces, with a negative curvature along its mode. DFT relaxations from its two sides gave the structures before and after it. Those could stop at 0.05 eV/Å, so either may be a shelf and no true minimum. The saddle's mode hardly changes the reacting Mo–C distance, so it's mainly another motion, such as a turn, a slide or an approach to the slab.", "top_above_the_reactants_eV": {"covered": {"rev-vdW-DF2": 1.05, "r²SCAN+rVV10": 1.08}, "clean": {"rev-vdW-DF2": 0.64, "r²SCAN+rVV10": 0.64, "optB88-vdW": 0.6, "RPBE": 0.71}}, "top_above_the_free_molecule_eV": {"covered": {"rev-vdW-DF2": -4.16, "r²SCAN+rVV10": -4.78, "optB88-vdW": -3.68, "RPBE": -0.61, "range": "4.17 eV, 126% of their mean size (1.10 eV without RPBE)", "signs": "agree"}, "clean": {"rev-vdW-DF2": -5.05, "r²SCAN+rVV10": -5.72, "optB88-vdW": -4.58, "RPBE": -1.65}}, "rise_of_the_top_from_the_clean_face_eV": {"rev-vdW-DF2": 0.89, "r²SCAN+rVV10": 0.94, "optB88-vdW": 0.9, "RPBE": 1.04, "range": "0.15 eV, 16% of their mean size (0.05 eV without RPBE)", "signs": "agree"}, "entrance": "PET-MAD pressed the molecule through the layer onto the slab and lifted it off in several ways, and DFT relaxed only the highest point of the lowest one or two, with the height of its centre held and springs that keep its bonds from stretching far, which can raise it. A point whose layer then moved by over 0.8 Å is passed over, so the easiest way in may be lower. It lay 4.7 Å from the slab, and at -0.21 eV against the free molecule in rev-vdW-DF2. So no clear barrier over the gas was seen, but the potential may hide one further in. The layer moved by up to 0.3 Å in that relaxation, so a point further in may lie higher.", "rates": {"about": "By transition-state theory, at kT/h over the highest in free energy of the top and the two sides, with no tunnelling, diffusion or count of equivalent paths. Where two fragments meet, a constant is per site, and is to be multiplied by both coverages. The adsorbate's atoms vibrate harmonically on a rigid slab, with imaginary modes and those under 50 cm⁻¹ raised to that, which understates the entropy of what is loosely bound. They leave out the layer's own vibrations and the entropy of its arrangements. The products apart have no energy here, so no rise to them is counted.", "°C": [200, 300, 400], "forward": {"rev-vdW-DF2_zero_point_change_to_the_top_eV": 0.12, "rev-vdW-DF2_prefactor_over_the_top_at_300_°C_per_s": "2.0e+13", "log10_rate_constant_per_s": {"rev-vdW-DF2": [0.8, 3.0, 4.6], "r²SCAN+rVV10": [0.5, 2.8, 4.4], "optB88-vdW": [1.5, 3.6, 5.0], "RPBE": [5.1, 6.6, 7.6], "range": [4.6, 3.8, 3.2], "range_without_RPBE": [1.0, 0.8, 0.6]}}, "from_the_gas": {"about": "Of an ideal gas that is trapped at every collision, and then either leaves or takes this step, on 15 sites a nm². It assumes a free way to where the path begins, which may be a ready hole in the layer, so the real chance may be orders of magnitude lower.", "collisions_per_site_and_s_at_10_Pa": [5000.0, 4600.0, 4200.0], "log10_chance_per_collision_if_the_way_in_is_free": {"rev-vdW-DF2": [0.0, 0.0, 0.0], "r²SCAN+rVV10": [0.0, 0.0, 0.0], "optB88-vdW": [0.0, 0.0, 0.0], "RPBE": [-0.4, -1.5, -2.4], "range": [0.4, 1.5, 2.4], "range_without_RPBE": [0.0, 0.0, 0.0]}}}, "in_rev-vdW-DF2": {"apart": {"Mo(CH2CHCH2)Cp(CO)2*": "Mo to 6 Mo; C to 3 Mo (×3); H to 1 Mo (×3); C to 1 Mo (×6); C to 2 Mo; O to 1 Mo (×2)"}, "along_the_path": {"before": {"eV_against_the_top_on_the_structures_mesh": -0.06, "parting_Mo1–C5_Å": 2.44, "bonded": "Mo to 3 Mo; C to 2 Mo (×2); C to 1 Mo; C to 3 Mo (×2); O to 2 Mo (×2)"}, "top": {"eV_against_the_top_on_the_structures_mesh": 0.0, "parting_Mo1–C5_Å": 2.49, "bonded": "Mo to 3 Mo; C to 2 Mo (×2); C to 1 Mo; C to 3 Mo (×2); O to 2 Mo; O to 1 Mo"}, "after": {"eV_against_the_top_on_the_structures_mesh": -0.19, "parting_Mo1–C5_Å": 3.3, "bonded": "Mo to 3 Mo; C to 2 Mo (×2); C to 1 Mo; C to 3 Mo (×2); O to 2 Mo; O to 1 Mo"}}, "at_the_top": {"bonds_to_the_slab_Å": {"Mo1–Mo(s)": [2.9, 3.07, 3.27], "C2–Mo(s)": [2.33, 2.37], "C5–Mo(s)": [2.22], "C7–Mo(s)": [2.31, 2.52], "C20–Mo(s)": [2.14, 2.48, 2.62], "O21–Mo(s)": [2.22, 2.31], "C22–Mo(s)": [2.16, 2.19, 2.44], "O23–Mo(s)": [2.03]}, "own_bonds_Å": {"Mo1–C5": 2.49, "C2–C5": 1.48, "C5–H6": 1.15, "C5–C7": 1.48, "Mo1–C10": 2.35, "Mo1–C12": 2.35, "C10–C12": 1.43, "Mo1–C14": 2.35, "C12–C14": 1.42, "Mo1–C16": 2.31, "C14–C16": 1.43, "Mo1–C18": 2.34, "C10–C18": 1.42, "C16–C18": 1.43, "Mo1–C20": 2.0, "C20–O21": 1.32, "Mo1–C22": 2.06, "C22–O23": 1.36}, "bader_charge_e": -2.58, "bader_charges_e": {"Mo1": 1.21, "C2": -0.37, "C5": -0.34, "C7": -0.34, "C10": -0.12, "C12": -0.13, "C14": -0.1, "C16": -0.13, "C18": -0.1, "C20": -0.07, "O21": -1.14, "C22": -0.27, "O23": -1.08}, "work_function_eV": {"the_layer_alone": 3.95, "with_it": 3.58}, "wavenumbers_cm-1": "95i 61 77 93 129 144 147 171 172 186 220 299 313 314 340 353 362 375 386 394 420 443 453 510 537 581 584 601 621 646 718 794 816 820 824 826 890 898 902 910 924 991 994 1005 1027 1049 1056 1084 1115 1144 1192 1233 1245 1345 1354 1360 1367 1411 1423 2325 2736 2883 2968 2984 3139 3142 3152 3156 3164", "to_the_nearest_spectators_Å": ["O21–H(l) 2.97", "O21–C(l) 3.16", "C7–C(l) 3.22"], "structure_Å": "Mo1 0.00 0.00 1.85; C2 1.09 -3.23 1.75; H3 1.46 -3.75 2.64; H4 -0.03 -3.26 1.71; C5 1.62 -1.87 1.53; H6 1.17 -1.36 0.60; C7 3.07 -1.66 1.73; H8 3.46 -2.11 2.66; H9 3.39 -0.61 1.61; C10 1.07 -0.19 3.94; H11 2.09 -0.55 4.01; C12 -0.11 -1.01 3.98; H13 -0.14 -2.09 4.09; C14 -1.24 -0.15 3.84; H15 -2.28 -0.46 3.82; C16 -0.76 1.19 3.69; H17 -1.38 2.07 3.56; C18 0.67 1.16 3.77; H19 1.33 2.01 3.69; C20 1.14 1.40 1.00; O21 2.15 2.20 1.29; C22 -1.91 0.26 1.13; O23 -2.96 0.86 1.75; Mo(s) 0.60 0.61 -0.92; Mo(s) -1.80 -0.75 -0.77; Mo(s) -1.35 2.07 0.04; Mo(s) 2.61 -3.11 -0.01; Mo(s) 0.35 -4.57 -0.06; Mo(s) 4.91 -1.77 0.01; Mo(s) 2.97 2.01 -0.77; Mo(s) 0.94 3.65 -0.06; Mo(s) -3.98 0.87 -0.01; H(l) 3.84 4.55 1.94; C(l) 0.12 4.58 1.75; C(l) 6.27 -1.30 1.88"}}, "notes": ["On the clean face, the reactants are still whole on both sides of the saddle, so it only changes how they're bound.", "The two faces' tops are bound in unlike ways, so their difference includes a change of path."], "doubts": ["Some of these results are doubtful; see the notes after them."], "notes_on_the_results": {"doubts": ["Mo(CH2CHCH2)Cp(CO)2* has a ring that lies on the surface, and holds its Mo by only one carbon, so it's well on the way to splitting.", "Mo(CH2CHCH2)Cp(CO)2* on the clean face has a ring that lies on the slab, and holds its Mo by only one carbon, so it's well on the way to splitting.", "In rev-vdW-DF2 1 of 5 starts of Mo(CH2CHCH2)Cp(CO)2* on the clean face didn't stay as they were. The lowest of those became MoCp(CO)2* + CH2CHCH2*, 0.60 eV above the given state, which may be short-lived."]}, "run_times": ["a search for a fragment's layers with the learned potential PET-MAD (203 atoms): 6,594 s on 16 vCPUs (Intel Xeon).", "anneals by molecular dynamics, and relaxations with a learned potential, and not DFT (123 atoms): 60 s on one shared H100.", "relaxations with a learned potential, and not DFT (123 atoms): 4 s on one shared H100.", "rev-vdW-DF2 relaxation of a slab in our DFT code, 5 runs (123 atoms): 238 to 671 s each on 16 vCPUs (AMD EPYC, Intel Xeon).", "rev-vdW-DF2 single point on a slab in our DFT code, with a search for lower electronic states, 4 runs (123 to 146 atoms): 55 to 886 s each on 16 vCPUs (AMD EPYC, Intel Xeon).", "a search for a fragment's poses with the learned potential PET-MAD (122 atoms): 4,320 s on 16 vCPUs (Intel Xeon).", "a search for a step's saddles with the learned potential PET-MAD, 4 runs (122 to 146 atoms): 1,911 to 4,483 s each on 16 vCPUs (AMD EPYC, Intel Xeon).", "a search for a fragment's poses among spectators with the learned potential PET-MAD (146 atoms): 2,371 s on 16 vCPUs (Intel Xeon).", "rev-vdW-DF2 search for a saddle and its ends in our DFT code, with the learned potential PET-MAD choosing the steps, 2 runs (146 atoms): 4,045 to 4,933 s each on 16 vCPUs (AMD EPYC, Intel Xeon).", "r²SCAN+rVV10 single point on a slab in our DFT code, with a search for lower electronic states, 2 runs (123 to 146 atoms): 272 to 440 s each on 16 vCPUs (AMD EPYC, Intel Xeon).", "optB88-vdW single point on a slab in our DFT code, with a search for lower electronic states, 2 runs (123 to 146 atoms): 80 to 557 s each on 16 vCPUs (AMD EPYC, Intel Xeon).", "RPBE single point on a slab in our DFT code, with a search for lower electronic states, 2 runs (123 to 146 atoms): 47 to 93 s each on 16 vCPUs (AMD EPYC, Intel Xeon).", "rev-vdW-DF2 force constants of an adsorbate by finite differences in our DFT code, 4 runs (146 atoms): 1,404 to 3,778 s each on 16 vCPUs (AMD EPYC, Intel Xeon)."]}